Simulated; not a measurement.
{"formula": "YCoNiGe2", "space_group": "I-4m2", "property": "plasma frequency and Fermi velocity", "method": {"name": "r²SCAN", "program": "The DFT code and BoltzTraP2 26.3.1", "known_error": "In our tests on 28 metals, its plasma frequencies missed the measured ones by 13% in the median and were mostly too high, most of all in the magnets Fe and FeSn, at 1.7 and 2.6 times the measured."}, "notes": ["BoltzTraP2 interpolated the bands from 264 irreducible k-points. The sums over the Fermi surface are at 300 K, without spin–orbit coupling. The plasma frequency is Drude's, unscreened. All electrons are taken to have one mean free path λ, which isn't calculated. Correlations that make electrons heavier are left out.", "These are the figures of the magnetic order that is given, and can change much with that order.", "The remaining notes are on the crystal's structure and ground state.", "r²SCAN can give a metal moments that are too large, or that the real one lacks, and can choose the wrong order."], "structure": {"cell": {"a": 4.022, "c": 9.838}, "sites": [["Y", "2a", 0, 0, 0], ["Co", "2c", 0, 0.5, 0.25], ["Ni", "2d", 0, 0.5, 0.75], ["Ge", "4e", 0, 0, 0.3712]], "relaxed_in": "r²SCAN", "starting_structure": "a calculated one from the Alexandria database"}, "values": {"plasma_frequency_eV": 4.96, "rms_fermi_velocity_1e5_m_per_s": 6.13, "resistivity_times_mean_free_path_1e-16_ohm_m2": 12.9, "lowest_plasma_frequency_eV": 4.4, "highest_plasma_frequency_eV": 5.91, "resistivity_times_mean_free_path_along_best_axis_1e-16_ohm_m2": 9.25, "resistivity_times_mean_free_path_along_worst_axis_1e-16_ohm_m2": 16.0, "spin_polarisation_of_current_percent": 34}, "ground_state": {"method": "r²SCAN", "program": "dft", "energy_above_hull_meV_per_atom": 0, "magnetic_order": "ferromagnetic"}, "notes_on_the_results": {"notes": ["The plasma frequency is 4.40 eV in the ab plane and 5.91 along c, with a root mean square of 4.96.", "The resistivity times λ is 16.0 × 10⁻¹⁶ Ω m² in the ab plane and 9.25 along c, with a harmonic mean of 12.9.", "The mean plasma frequency is 4.06 eV for the majority spin and 2.84 eV for the minority spin, which add in squares. In these sums the two spins have 0.20 and 0.20 states per eV and atom, with root-mean-square velocities of 7.08 and 4.99 × 10⁵ m/s. With one relaxation time, the current's spin polarisation is 34%, in favour of the majority spin."]}, "run_times": {"this_property": ["r²SCAN single point with band energies (5 atoms, 1,152 k-points, bands at 89 k-points, spin-polarised): 17 s on 4 vCPUs (AMD EPYC).", "r²SCAN single point with band energies, 2 runs (5 atoms, 1,152 k-points, spin-polarised): 16 s (bands at 264 k-points) and 18 s (bands at 320 k-points) on 16 vCPUs (AMD EPYC).", "BoltzTraP2, band interpolation and Boltzmann transport, 2 runs (5 atoms, 6 bands): 11 s (89 irreducible k-points) and 12 s (264 irreducible k-points) on 4 vCPUs (Intel Xeon).", "Together these used 12 vCPU-minutes."]}}